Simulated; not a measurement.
{"formula": "Sc2IrCuIn4", "space_group": "Amm2", "property": "relaxed structure and formation energy", "method": {"name": "r²SCAN", "program": "dft", "known_error": "On alloys and other crystals with few anions or none in our tests, it missed measured formation enthalpies by 0.05 eV per atom and volumes by 1.5% on average. Its competing phases and elements may have used any of our builds. Put on one zero, their energies agreed within 0.13 meV per atom in nine of ten, but about one magnetic run in fifty ended in another state."}, "notes": ["A learned potential took the relaxation's first steps, and DFT finished it. No distortion of lower symmetry was looked for, except any that an order of spins or orbitals brings, so the crystal may be unstable against one.", "The values with spin–orbit coupling rest on a further run, with no atom moved. All the others leave it out.", "The hull is built from a list of measured and predicted phases of these elements, in the same method. Most of those were relaxed by a learned potential and then loosely by DFT, which in a few left the potential's cell as it was.", "In our tests the cohesive energies of 22 transition metals missed by 0.4 eV per atom on average, and a compound carries its elements' errors in proportion.", "The states at the Fermi level are averaged over about 0.1 eV.", "A label such as Sc1 counts that element's sites, in the structure's order.", "The formation energy is relative to hcp Sc (ferromagnetic in r²SCAN, unlike the real metal; the moments lower that metal by about 40 meV per Sc atom), fcc Ir, fcc Cu and tetragonal In.", "Our list of phases has no other structure of this formula, so none was compared."], "values": {"formation_energy_eV_per_atom": -0.46, "energy_above_hull_meV_per_atom": 51, "cohesive_energy_eV_per_atom": 4.04, "band_gap_eV": 0.0, "states_at_fermi_level_per_eV_per_atom": 0.39, "unenhanced_sommerfeld_coefficient_mJ_per_K2_per_mol_of_atoms": 0.92, "density_g_per_cm3": 8.37, "volume_Å3_per_atom": 19.97, "magnetic_order": "none", "formation_energy_with_spin_orbit_eV_per_atom": -0.46, "band_gap_with_spin_orbit_eV": 0.0, "states_at_fermi_level_with_spin_orbit_per_eV_per_atom": 0.39, "dimensions_of_bonding": 3, "is_polar": true, "nearest_neighbours_Å": {"Cu–In": 2.67, "Ir–In": 2.7, "Sc–Cu": 2.9, "Sc–Ir": 2.96}, "neighbours": {"Sc1": "3 Ir (2 at 2.96 and 1 at 2.99 Å) and 10 In (4 at 3.16, 2 at 3.29 and 4 at 3.39 Å)", "Sc2": "3 Cu (1 at 2.90 and 2 at 3.03 Å) and 10 In (4 at 3.12, 2 at 3.30 and 4 at 3.33 Å)", "Ir": "6 In (2 at 2.70 and 4 at 2.73 Å) and 3 Sc (2 at 2.96 and 1 at 2.99 Å)", "Cu": "6 In (2 at 2.67 and 4 at 2.68 Å) and 3 Sc (1 at 2.90 and 2 at 3.03 Å)", "In1": "1 Cu at 2.67 Å, 2 Ir at 2.73 Å, 4 In (1 at 2.88, 1 at 3.07 and 2 at 3.20 Å) and 5 Sc (2 at 3.12, 1 at 3.29 and 2 at 3.39 Å)", "In2": "2 Cu at 2.68 Å, 1 Ir at 2.70 Å, 4 In (1 at 2.88, 1 at 2.92 and 2 at 3.20 Å) and 5 Sc (2 at 3.16, 1 at 3.30 and 2 at 3.33 Å)"}, "lowest_mixture_of_other_formulas": [{"formula": "Sc3Ir2In4", "space_group": "P-6", "share_of_atoms": 0.438, "formation_energy_eV_per_atom": -0.7, "structure_is_from": "our own calculations"}, {"formula": "Sc2IrIn8", "space_group": "P4/mmm", "share_of_atoms": 0.306, "formation_energy_eV_per_atom": -0.395, "structure_is_from": "Alexandria"}, {"formula": "ScCu4In", "space_group": "F-43m", "share_of_atoms": 0.188, "formation_energy_eV_per_atom": -0.3, "structure_is_from": "the Materials Project"}, {"formula": "ScIn3", "space_group": "Pm-3m", "share_of_atoms": 0.069, "formation_energy_eV_per_atom": -0.396, "structure_is_from": "the Materials Project"}], "energy_above_that_mixture_meV_per_atom": 51}, "structure": {"cell": {"a": 7.471, "b": 4.215, "c": 10.148}, "sites": [["Sc", "2a", 0, 0, 0], ["Sc", "2b", 0.5, 0, 0.1475], ["Ir", "2a", 0, 0, 0.2947], ["Cu", "2b", 0.5, 0, 0.8615], ["In", "4c", 0.2054, 0, 0.7133], ["In", "4c", 0.3043, 0, 0.439]], "relaxed_in": "r²SCAN", "before_relaxation": {"source": "a calculated one from the Open Quantum Materials Database", "space_group": "Amm2", "cell": {"a": 7.505, "b": 4.244, "c": 10.229}, "sites": [["Sc", "2a", 0, 0, 0], ["Sc", "2b", 0.5, 0, 0.1451], ["Ir", "2a", 0, 0, 0.2924], ["Cu", "2b", 0.5, 0, 0.8591], ["In", "4c", 0.2055, 0, 0.7105], ["In", "4c", 0.3034, 0, 0.4375]]}}, "notes_on_the_results": {"notes": ["No lower state came from starting with parallel or opposed spins."]}, "run_times": {"relaxation_and_ground_state": ["The learned potential PET-MAD, first guess at the structure, which DFT may not use (8 atoms): 14 s on 4 vCPUs (AMD EPYC).", "r²SCAN single point, 8 runs (8 atoms): from 13 s (72 k-points, spin-polarised) to 72 s (540 k-points) on 4 vCPUs (Intel Xeon), summing to 4.3 min.", "r²SCAN single point, 4 runs (16 atoms, spin-polarised, light settings): from 17 s (120 k-points) to 68 s (150 k-points) on 16 vCPUs (Intel Xeon), summing to 2.1 min.", "r²SCAN relaxation (8 atoms, 240 k-points, 7 steps): 26 s on 16 vCPUs (Intel Xeon).", "r²SCAN single point with band energies (8 atoms, 288 k-points, bands at 244 k-points): 16 s on 16 vCPUs (Intel Xeon).", "r²SCAN single point with density of states (8 atoms, 108 k-points, 864-point k-mesh for the density of states): 65 s on 4 vCPUs (Intel Xeon).", "r²SCAN+SOC single point with density of states (8 atoms, 108 k-points, 864-point k-mesh for the density of states): 25 s on 16 vCPUs (Intel Xeon).", "Together these used 74 vCPU-minutes."]}}